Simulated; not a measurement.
{"subject": "Diffusion of one Mo adatom on Mo(110), with half a layer of O in threefold hollows (2×1)", "series": ["Adatoms on Mo(110), with half a layer of O in threefold hollows (2×1), in which the adatom changes"], "substrate": "The cell has Mo₆₄O₈ and one adatom, in 10.89 × 10.89 Å at 109°, and is 23.3 Å high. The slab was cut from the bulk crystal, with 4 atomic layers. The lowest 2 are held at the bulk's places. Its lattice constants are r²SCAN+rVV10's. The pattern of O is borrowed from W(110). The clean slab was relaxed in each semilocal method, also from one random shake, which found nothing lower by over 0.02 eV.", "method": {"r²SCAN+rVV10": "Plane-wave PAW in the DFT code, with a cutoff of 570 eV (the middle of a smooth one), 3 × 3 k-points centred on Γ, Gaussian smearing of 0.15 eV extrapolated to zero, and a dipole correction. Spin is collinear, with a free moment. Each site and saddle is converged to 0.03 eV/Å on DFT's own forces, and each saddle's DFT curvature along its path is negative or nearly zero, unless a doubt says otherwise. Forces had an SCF tolerance of 1e-6 eV an atom, which is looser than the default. Each energy had the default, and the program's search for lower electronic states.", "rev-vdW-DF2": "Converged in the same way in the same cell, with a cutoff of 510 eV. Its points began at r²SCAN+rVV10's, and it had no search of its own for other sites or paths.", "RPBE": "Converged in the same way in the same cell, with a cutoff of 510 eV. r²SCAN+rVV10's points didn't give its barriers, so it had a search of its own, from those paths.", "search": "The learned potential PET-MAD-S v1.6.0, corrected to this case's 73 r²SCAN+rVV10 points, proposed the structures. From 18 unlike places it found 7 sites and traced 23 paths between sites. Exchange with the surface's atoms isn't covered. Every energy here is DFT's, but which sites a saddle joins, and the stability of each point in other directions, rest on that corrected potential.", "left_out": "The energies have no zero-point or thermal part, and no spin–orbit coupling. The cell is neutral, and the surface has no defects but those named."}, "known_errors": ["Against 87 measured barriers on flat faces, mostly of metals, r²SCAN+rVV10's median error is 26% (0.08 eV), more often too high than too low, which misses our mark of 20%. Between cases that share an adatom or a substrate and differ by over 0.1 eV, it has the right order in 169 of 186 pairs, with a mean error of 47% of the mean difference. The measurements have errors too, and those of different laboratories sometimes differ severalfold. Only 9 of them aren't on metals (Ge(001), Si(001), TiO2(110), graphene), and there the median error is 31% (0.09 eV), or 26% in PBEsol.", "Against 26 measured adsorption energies of metal atoms, nearly all on metals, r²SCAN+rVV10's median error is 26% (0.53 eV; always guessing the measured median gives 15%), and it binds too strongly in 21. That misses our mark of 10%.", "A harder search from other starts, begun on another potential, was made for 19 random cases of this sort (4 slower ones, on the less symmetric faces above all, had not ended, and may do worse). It changed 1 of 18 barriers by over 0.03 eV (+0.12 eV), and 3 more had a value in only one of the searches. Rearranged structures are only met by chance, and it met one over 0.1 eV below the usual search's lowest in 4 of those cases. In one its lowest site was 0.1 eV (3%) lower.", "Thicker or wider slabs of this sort weren't tried with an adatom."], "meanings": "An adsorption energy is from the clean slab and the free atom, and is negative where the atom binds. A barrier for hopping is the highest saddle on the lowest route that was found from the adatom's lowest site to a copy of it, less that site's energy. A structure counts as rearranged, and not as a site, if an atom of the slab has left its place, or if the adatom lies over 2 Å below where it would touch the slab from above (by covalent radii).", "doubts": ["Some of these results are doubtful; see the notes after them."], "energies_eV": {"barrier for hopping, in the easiest direction": {"r²SCAN+rVV10": 0.823, "rev-vdW-DF2": 0.954, "RPBE": 1.061}, "barrier for hopping, in any other direction": {"r²SCAN+rVV10": 1.138, "rev-vdW-DF2": 1.052}, "adsorption energy": {"r²SCAN+rVV10": -3.625, "rev-vdW-DF2": -4.53, "RPBE": -3.316}, "adsorption energy in the rearranged structure": {"r²SCAN+rVV10": -3.801}}, "not_found": ["The barrier for hopping in any other direction isn't given in RPBE, as RPBE's lowest route runs below the site from which it starts, by a DFT point on its path, so the atom may be trapped on the way. That route's top lies 1.23 eV above the site."], "agreement_between_methods": ["They agree on the sign of each energy that more than one of them gives."], "routes_in_r²SCAN+rVV10": {"barrier for hopping, in the easiest direction": "On the corrected potential the route has 4 moves, of 1.9, 1.5, 1.1 and 2.6 Å, and advances by (-0.9, 2.6) Å.", "barrier for hopping, in any other direction": "On the corrected potential the route has 6 moves, of 0.4, 2.4, 1.1, 0.7, 0.9 and 0.5 Å, and advances by (4.5, 2.6) Å."}, "sites_and_saddles_in_r²SCAN+rVV10": {"lowest site": {"nearest_neighbours_A": "1 O at 1.89, 1 O at 1.91, 1 Mo at 2.45, 1 Mo at 2.49, 1 Mo at 2.92", "height_over_the_clean_slab's_outermost_atom_A": 0.69, "most_displaced_atom_of_the_slab": "O, by 1.24 Å, with its neighbours 1 Mo at 1.91, 1 Mo at 2.11, 1 Mo at 2.15 Å", "adatom's_Bader_charge_e": 0.95, "adatom's_Hirshfeld_moment_muB": 0.0, "change_in_the_work_function_eV": -0.44, "atoms_around_the_adatom_A": "Mo 0.00 0.00 0.00; O 0.48 -1.82 -0.16; O 1.01 1.61 -0.19; Mo -1.48 0.32 -1.92; Mo 1.50 0.47 -1.94; Mo -0.60 -2.19 -1.84; Mo 0.46 2.87 -1.79; Mo 2.20 -2.25 -1.68; O -0.94 3.81 -0.66; Mo -2.31 2.89 -1.84; Mo 0.44 -0.96 -4.02"}, "saddle of the hop in the easiest direction": {"energy_over_the_lowest_site_eV": 0.823, "nearest_neighbours_A": "1 O at 2.02, 1 O at 2.05, 1 Mo at 2.39, 1 Mo at 2.72", "height_over_the_clean_slab's_outermost_atom_A": 0.84, "most_displaced_atom_of_the_slab": "O, by 0.56 Å", "adatom's_Bader_charge_e": 0.83, "adatom's_Hirshfeld_moment_muB": 1.71, "cell's_moment_muB": 1.89, "change_in_the_work_function_eV": -0.57, "adatom's_rough_share_of_the_motion_along_the_path": 0.32, "atoms_around_the_adatom_A": "Mo 0.00 0.00 0.00; O 1.65 -0.97 -0.66; O 1.11 1.65 -0.49; Mo -0.80 0.76 -2.12; Mo 0.16 -1.84 -2.00; Mo 2.17 0.70 -1.96; Mo -2.42 -1.93 -1.92; Mo 1.23 3.20 -1.92; Mo -3.35 0.64 -1.95; Mo 3.04 -1.90 -1.92; O -3.88 -0.99 -0.82; Mo -1.61 3.30 -2.00"}, "saddle of the hop in another direction": {"energy_over_the_lowest_site_eV": 1.138, "nearest_neighbours_A": "1 O at 1.98, 1 Mo at 2.32, 1 Mo at 2.48", "height_over_the_clean_slab's_outermost_atom_A": 0.7, "most_displaced_atom_of_the_slab": "O, by 0.82 Å", "adatom's_Bader_charge_e": 0.51, "adatom's_Hirshfeld_moment_muB": 0.0, "change_in_the_work_function_eV": -0.46, "adatom's_rough_share_of_the_motion_along_the_path": 0.46, "atoms_around_the_adatom_A": "Mo 0.00 0.00 0.00; O -1.89 -0.60 -0.07; Mo 0.03 -1.40 -1.85; Mo -0.84 1.35 -1.90; Mo 1.74 1.31 -1.80; O -0.51 -3.05 -0.73; O -2.27 2.20 -0.72; Mo 2.61 -1.22 -1.83; Mo -2.79 -1.19 -1.68; O 3.18 2.17 -0.67; O 4.08 -0.41 -0.69; Mo 0.91 -0.01 -4.08"}, "rearranged structure": {"energy_over_the_lowest_site_eV": -0.175, "nearest_neighbours_A": "1 O at 1.79, 1 O at 2.03, 1 Mo at 2.48, 1 Mo at 2.57, 1 Mo at 2.85", "height_over_the_clean_slab's_outermost_atom_A": 0.73, "most_displaced_atom_of_the_slab": "O, by 1.61 Å, with its neighbours 1 Mo at 1.79, 1 Mo at 2.07 Å", "adatom's_Bader_charge_e": 0.9, "adatom's_Hirshfeld_moment_muB": 0.0, "change_in_the_work_function_eV": -0.35, "atoms_around_the_adatom_A": "Mo 0.00 0.00 0.00; O 1.47 -0.97 0.36; O -0.48 1.89 -0.55; Mo 0.93 1.15 -1.99; Mo -1.03 -1.35 -1.92; Mo 1.82 -1.47 -1.62; Mo -1.94 1.21 -1.93; O 1.28 -3.25 -0.70; Mo -0.03 -0.17 -4.08; Mo -0.02 3.65 -1.85; Mo 3.52 1.20 -1.91"}}, "in_the_other_searches": {"RPBE": {"lowest site": {"nearest_neighbours_A": "1 O at 2.06, 1 Mo at 2.45, 1 Mo at 2.46, 1 Mo at 2.79, 1 Mo at 2.87", "size_of_the_adatom's_moment_muB": 0.0}, "saddle of the easiest hop": {"nearest_neighbours_A": "1 Mo at 2.30, 1 Mo at 2.33", "size_of_the_adatom's_moment_muB": 0.0}}}, "clean_surface": {"work_function_eV": {"r²SCAN+rVV10": 5.16, "rev-vdW-DF2": 5.37, "RPBE": 5.03}, "top_layer's_d_band_centre_from_the_Fermi_level_eV": {"r²SCAN+rVV10": {"Mo": -0.33}}}, "free_atom": {"moment_muB": {"r²SCAN+rVV10": 6.0, "rev-vdW-DF2": 6.0, "RPBE": 6.0}}, "notes_on_the_results": {"doubts": ["In r²SCAN+rVV10 another search's lowest site relaxed into a rearranged structure, 0.06 eV under its own. So its barriers are those of a metastable adatom.", "In rev-vdW-DF2 another search's lowest site relaxed into a rearranged structure, 0.10 eV under its own. So its barriers are those of a metastable adatom.", "In RPBE another search's lowest site relaxed into a rearranged structure, 0.32 eV under its own. So its barriers are those of a metastable adatom.", "RPBE converged on a lower saddle than the one given, which the search's last paths don't include, so it may have missed a lower route.", "RPBE converged on a lower minimum than the one given, which the search's last paths don't include, so it may have missed a lower site.", "The search met a structure in which the atom has gone beneath the surface, or displaced or reacted with its atoms, and which is 0.17 eV lower in r²SCAN+rVV10 and 0.44 eV lower in RPBE. So any barriers are those of a metastable adatom, and the barrier to that structure, which wasn't calculated, may be lower.", "In r²SCAN+rVV10 and RPBE a path between sites that is lower than the hop leads down into a rearranged structure, on the corrected potential. It wasn't counted as a hop, so the atom may well sink or react before it hops, and no rates are given."]}, "run_times": ["r²SCAN+rVV10 relaxation of a clean slab (72 atoms): 1,120 s on 16 vCPUs (AMD EPYC).", "search for sites and paths on the learned potential PET-MAD-S v1.6.0 (73 atoms): 891 s on 8 vCPUs (AMD EPYC).", "r²SCAN+rVV10 single points that steer the search in the DFT code, 19 runs (73 atoms): 187 to 1,334 s each on 16 vCPUs (AMD EPYC, Intel Xeon).", "search for sites and paths on the learned potential PET-MAD-S v1.6.0, corrected to the DFT points so far, 4 runs (73 atoms): 183 to 2,176 s each on 8 vCPUs (AMD EPYC).", "search for sites and paths on the learned potential PET-MAD-S v1.6.0, corrected to the DFT points so far, 5 runs (73 atoms): 430 to 2,157 s each on 16 vCPUs (AMD EPYC, Intel Xeon).", "r²SCAN+rVV10 points that settle a minimum, and its search for lower states, in the DFT code, 2 runs (73 atoms): 995 to 1,245 s each on 16 vCPUs (Intel Xeon).", "r²SCAN+rVV10 points that settle a saddle, and its search for lower states, in the DFT code, 7 runs (73 atoms): 750 to 1,528 s each on 16 vCPUs (AMD EPYC, Intel Xeon).", "r²SCAN+rVV10 single point of a clean slab, with the search for lower states, in the DFT code (72 atoms): 972 s on 16 vCPUs (AMD EPYC).", "r²SCAN+rVV10 states of a free atom in the DFT code (1 atoms): 34 s on 8 vCPUs (AMD EPYC).", "rev-vdW-DF2 relaxation of a clean slab, 2 runs (72 atoms): 62 to 429 s each on 16 vCPUs (AMD EPYC, Intel Xeon).", "rev-vdW-DF2 single point of a clean slab, with the search for lower states, in the DFT code (72 atoms): 368 s on 16 vCPUs (Intel Xeon).", "rev-vdW-DF2 states of a free atom in the DFT code (1 atoms): 24 s on 8 vCPUs (AMD EPYC).", "rev-vdW-DF2 points that settle a minimum, and its search for lower states, in the DFT code (73 atoms): 618 s on 16 vCPUs (Intel Xeon).", "rev-vdW-DF2 points that settle a saddle, and its search for lower states, in the DFT code, 3 runs (73 atoms): 1,688 to 2,227 s each on 16 vCPUs (Intel Xeon).", "RPBE relaxation of a clean slab, 2 runs (72 atoms): 64 to 455 s each on 16 vCPUs (AMD EPYC, Intel Xeon).", "RPBE single point of a clean slab, with the search for lower states, in the DFT code (72 atoms): 380 s on 16 vCPUs (Intel Xeon).", "RPBE states of a free atom in the DFT code (1 atoms): 12 s on 8 vCPUs (AMD EPYC).", "RPBE points that settle a minimum, and its search for lower states, in the DFT code, 4 runs (73 atoms): 700 to 1,529 s each on 16 vCPUs (Intel Xeon, Intel Xeon 6975P-C).", "RPBE points that settle a saddle, and its search for lower states, in the DFT code, 6 runs (73 atoms): 626 to 1,846 s each on 16 vCPUs (AMD EPYC, Intel Xeon, Intel Xeon 6975P-C, Intel Xeon Platinum 8488C).", "RPBE single points that steer the search in the DFT code, 10 runs (73 atoms): 147 to 946 s each on 16 vCPUs (AMD EPYC, Intel Xeon).", "r²SCAN+rVV10 points that settle a minimum, and its search for lower states, in the DFT code, 2 runs (73 atoms): 46 to 68 s each on one H100.", "rev-vdW-DF2 points that settle a minimum, and its search for lower states, in the DFT code, 2 runs (73 atoms): 43 to 63 s each on one H100.", "RPBE points that settle a minimum, and its search for lower states, in the DFT code (73 atoms): 79 s on one H100."]}